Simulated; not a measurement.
{"formula": "Mg6NiCu", "space_group": "Amm2", "property": "optical response and colour of a metal", "method": {"name": "r²SCAN", "program": "dft", "known_error": "In our tests on 21 metals, its reflectance near 633 nm missed the measured one by 4 percentage points in the median, but by 19 to 28 in copper, TiN and AuAl₂, and in an earlier test by 38 in VN."}, "notes": ["The spectrum is that of independent particles, without local fields or spin–orbit coupling. The free electrons' damping isn't calculated, but taken as 0.1 eV. The transitions between bands are smeared by 0.1 eV, and their lifetimes, which would smooth peaks and dips, are left out.", "A reflectance is a flat surface's at normal incidence, and the colour is that of its mirror reflection in daylight. They and ε are means over polarisations. The film is free-standing and has that mean ε, and the sunlight is AM1.5G. The sphere is far smaller than the wavelength, and a value for a range is a mean over photon energy.", "The lowest plasmon is taken as the first energy at which ε₁ rises through zero with an ε₂ under 2, or under 5 if that zero is sharp. The strongest peak of energy loss can lie far higher. Over 8 eV ε₁ often grazes zero, so the plasmon can be many eV wide, and another zero could have counted. Its energy hasn't been tested against measurement."], "values": {"unscreened_plasma_energy_of_free_electrons_eV": 6.18, "least_unscreened_plasma_energy_over_polarisations_eV": 5.64, "polarisation_of_plasmon_and_onset": "along a", "lowest_plasmon_eV": 11.93, "interband_onset_eV": null, "reflectance_percent": {"450 nm": 77, "550 nm": 76, "633 nm": 77, "650 nm": 77}, "permittivity_at_633_nm": {"ε1": -22, "ε2": 21}, "interband_ε2": {"0.5 eV": 66, "0.75 eV": 36, "1 eV": 40, "1.25 eV": 49, "1.5 eV": 35, "2 eV": 19, "3 eV": 7.2, "5 eV": 1.9}, "plasmonic_quality_−ε1/ε2_at_633_nm": 1.0, "colour_CIELAB": {"L*": 90, "a*": 1, "b*": -1, "C*": 1}, "sunlight_absorbed_by_an_opaque_piece_percent": 22, "daylight_through_a_10_nm_film_percent": 20, "width_of_hyperbolic_range_eV": 0.0, "absorption_of_a_small_sphere_in_water_um2_per_um3": {"400 to 700 nm": 11, "700 to 1350 nm": 2.8}, "mean_interband_ε2_from_800_to_2500_nm": 43}, "structure": {"cell": {"a": 4.447, "b": 6.96, "c": 9.343}, "sites": [["Mg", "2a", 0, 0, 0], ["Mg", "2b", 0.5, 0, 0.2527], ["Mg", "4d", 0, 0.2163, 0.7395], ["Mg", "4e", 0.5, 0.2107, 0.5108], ["Ni", "2a", 0, 0, 0.4566], ["Cu", "2b", 0.5, 0, 0.7917]], "relaxed_in": "r²SCAN", "starting_structure": "a calculated one from the Alexandria database"}, "ground_state": {"method": "r²SCAN", "program": "dft", "energy_above_hull_meV_per_atom": 97, "magnetic_order": "none"}, "notes_on_the_results": {"notes": ["The free electrons' plasma energy is 6.18 eV (6.6 along a, 6.2 along b and 5.6 along c). The plasmon is given for light polarised along a, where the crystal conducts best. With the transitions between bands, the lowest plasmon lies at 11.93 eV, where that polarisation's ε₁ rises through zero and ε₂, with the free electrons' part, is 0.38.", "Up to 8 eV, the mean ε₂ of the transitions between bands has a local peak of 52 at 1.2 eV. For light polarised along a, the ε₂ of the transitions between bands is already over 1 at 0.3 eV, the lowest energy that is looked at, so no onset is given. A clear window, in which it stays under 1 just above the plasmon, is looked for only where the plasmon lies under 5 eV.", "At 633 nm, depending on the polarisation, it reflects 75% along a, 78% along b and 77% along c, a contrast of 3 points.", "The absorption of a small sphere of it in water has no strong, clear peak between 0.5 and 5 eV, but rises to 256 μm² per μm³ by 5 eV. The sphere's plasmon needs ε₁ near −3.5 and a small ε₂."]}, "run_times": {"this_property": ["r²SCAN single point with independent-particle optics (8 atoms, 480 k-points, 240-point k-mesh for the optics, 98 bands, k·p interpolation between the k-points): 2.2 min on 4 vCPUs (Intel Xeon)."]}}